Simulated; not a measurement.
{"formula": "FeRh8Pt2", "space_group": "C2/m", "property": "orbital make-up of the electronic states", "method": {"name": "r²SCAN, with Löwdin's projections of the states", "program": "our DFT code", "known_error": "In our tests on 61 crystals, our DFT code and VASP agreed within 0.05 eV on a centre and 1 point on a share nine times in ten, but another choice of orbitals often changes a share by 10 to 60% of itself, and typically moves a centre by 0.1 eV, or by 0.3 for an early metal's d and 0.7 for a metal's p."}, "notes": ["Our DFT code projects the states on free atoms' orbitals, made orthogonal by Löwdin's method, and our own script averages over energy, so counts and shares are approximate.", "A shell's centre is the mean energy of the middle 80% of its filled states, over all its element's atoms, and its marks are the means around their 10% and 90% points. Its count includes its share of the bonds, so a formally empty shell has one too.", "Energies are from the Fermi level, and states are counted down to −12 eV. A shell may have gaps between its marks, so its centre is a mean and needn't be a level. Weight in a distant band can pull a mark far out, and the centre too.", "Densities of states are of both spins, and are converged to about 5%, except beside narrow peaks and in dips. Those at the Fermi level are averaged over about 0.1 eV, so beside a steep edge they take in its tail.", "The rest of the states lies in shells that aren't named, such as most elements' outer s, or in no orbital, as between the atoms. Most metals' empty p shells aren't projected on, so their neighbours' counts and shares take in part of that weight.", "These states are calculated without spin–orbit coupling, which would split Pt 5d.", "The remaining notes are on the crystal's structure and ground state.", "r²SCAN puts the magnetic metals Cr, Fe and Co too low in energy beside many of their compounds, so one that has been made can seem unstable, most of all where that element is among its competing phases.", "r²SCAN can give a metal moments that are too large, or that the real one lacks, and can choose the wrong order."], "values": {"filled_shells": {"Fe 3d": {"electrons_per_atom": 6.4, "centre_eV": -3.67, "lower_mark_eV": -5.4, "upper_mark_eV": -1.0}, "Rh 4d": {"electrons_per_atom": 8.2, "centre_eV": -2.95, "lower_mark_eV": -5.5, "upper_mark_eV": -0.6}, "Pt 5d": {"electrons_per_atom": 8.8, "centre_eV": -3.85, "lower_mark_eV": -6.0, "upper_mark_eV": -1.0}}, "states_at_the_fermi_level_per_eV_per_atom": 1.17, "mean_states_per_eV_per_atom_in_ranges_from_the_fermi_level": {"−1.5 to 0 eV": 1.28, "−0.3 to 0 eV": 1.23, "0 to 0.3 eV": 1.18, "0 to 1.5 eV": 1.01}, "shares_at_the_fermi_level_percent": {"Rh 4d": 76, "Pt 5d": 14, "Fe 3d": 4, "the rest": 6}, "states_at_the_fermi_level_per_eV_per_atom_of_its_element": {"Fe 3d": 0.5, "Rh 4d": 1.22, "Pt 5d": 0.91}}, "structure": {"cell": {"a": 13.757, "b": 3.824, "c": 6.033, "beta": 105.25}, "sites": [["Fe", "2a", 0, 0, 0], ["Rh", "4i", 0.0881, 0, 0.4488], ["Rh", "4i", 0.1789, 0, 0.9107], ["Rh", "4i", 0.3666, 0, 0.8235], ["Rh", "4i", 0.4569, 0, 0.2693], ["Pt", "4i", 0.2746, 0, 0.3614]], "relaxed_in": "r²SCAN", "starting_structure": "a calculated one from the Alexandria database"}, "ground_state": {"method": "r²SCAN", "program": "our DFT code", "energy_above_hull_meV_per_atom": 40, "magnetic_order": "antiferromagnetic"}, "notes_on_the_results": {"notes": ["Within 1.5 eV of the Fermi level the density of states, per eV and atom and averaged over about 0.1 eV, is highest (1.39) at −1.25 eV. Within 1.5 eV of the Fermi level it is lowest (0.53) at the upper end of that range."]}, "run_times": {"this_property": ["Our DFT code, r²SCAN single point with density of states (22 atoms, 10×10×10 k-mesh, 18×18×18 k-mesh for the density of states, spin-polarised): 17 min on 16 vCPUs (AMD EPYC)."]}}